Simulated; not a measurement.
{"formula": "C14H11BrClNO", "space_group": "P-1", "property": "effective masses", "method": {"name": "r²SCAN+rVV10 without spin–orbit coupling or phonons, as the bare bands' conductivity masses, averaged over each edge's carriers at 300 K", "program": "The DFT code and BoltzTraP2 26.3.1", "known_error": "We have no test on crystals of molecules or on bands as narrow as its electrons', whose masses depend strongly on the functional, and whose real carriers often hop as small polarons."}, "notes": ["A carrier's mass is the harmonic mean over directions.", "The distance to the next band is the least at one k-point, among the states within 0.1 eV of the edge.", "Values are capped at 50 mₑ. A heavier mass is only rough, and the interpolation's noise can make it far too light.", "Coordinates of k are in the reciprocal axes of the conventional cell.", "The remaining notes are on the crystal's structure and ground state.", "In a crystal of molecules, the gap in r²SCAN+rVV10 was typically 35 to 45% narrower than by G₀W₀ in our tests."], "values": {"electron_mass_mₑ": 4.1, "electron_masses_by_direction_mₑ": {"at 4° from [1−11]": 1.7, "at 27° from [11−1]": 6.8, "at 19° from [1−1−1]": "over 50"}, "electron_density_of_states_mass_mₑ": 6.4, "effective_density_of_conduction_states_at_300_K_per_cm3": 4e+20, "conduction_bottom_at": "Γ", "distance_to_the_next_conduction_band_eV": 0.19, "hole_mass_mₑ": 2.5, "hole_masses_by_direction_mₑ": {"at 6° from [1−11]": 0.89, "at 27° from a": 12, "at 20° from [1−1−1]": "over 50"}, "hole_density_of_states_mass_mₑ": 7.3, "effective_density_of_valence_states_at_300_K_per_cm3": 5e+20, "valence_top_at": "near k = (−0.18, 0.19, 0.27)", "distance_to_the_next_valence_band_eV": 0.02}, "structure": {"cell": {"a": 7.953, "b": 8.452, "c": 11.2, "alpha": 74.21, "beta": 71.5, "gamma": 63.47}, "sites": [["C", "2i", -0.0068, 0.3075, 0.4311], ["C", "2i", 0.0506, 0.7019, 0.7702], ["C", "2i", 0.0785, 0.1215, 0.2354], ["C", "2i", 0.0902, 0.6097, 0.6723], ["C", "2i", 0.1251, 0.1288, 0.4363], ["C", "2i", 0.1714, 0.0328, 0.3363], ["C", "2i", 0.2136, 0.043, 0.5437], ["C", "2i", 0.2448, 0.5, 0.0576], ["C", "2i", 0.3498, 0.4836, 0.2522], ["C", "2i", 0.3553, 0.398, 0.1596], ["C", "2i", 0.4266, 0.8809, 0.7432], ["C", "2i", 0.4358, 0.7951, 0.6491], ["C", "2i", 0.4514, 0.3886, 0.3466], ["C", "2i", 0.4691, 0.2149, 0.1637], ["H", "2i", 0.0413, 0.6209, 0.4917], ["H", "2i", 0.1194, 0.6362, 0.8495], ["H", "2i", 0.0971, 0.5877, 0.097], ["H", "2i", 0.1645, 0.1216, 0.6203], ["H", "2i", 0.2401, 0.4089, 1.0069], ["H", "2i", 0.2661, 0.6264, 0.2501], ["H", "2i", 0.3128, 0.5854, -0.0122], ["H", "2i", 0.3453, 0.8318, 0.4199], ["H", "2i", 0.343, 0.0232, 0.7427], ["H", "2i", 0.4455, 0.4557, 0.4187], ["H", "2i", 0.4743, 0.1455, 0.0932], ["O", "2i", 0.2976, 0.8644, 0.338], ["N", "2i", 0.3433, 0.8814, 0.5478], ["Br", "2i", 0.1344, 0.9971, 0.1013], ["Cl", "2i", 0.2462, 0.3854, 0.6846]], "relaxed_in": "r²SCAN+rVV10", "starting_structure": "a measured one from the Crystallography Open Database"}, "ground_state": {"method": "r²SCAN+rVV10", "program": "dft", "energy_above_hull_meV_per_atom": 256, "magnetic_order": "none"}, "notes_on_the_results": {"notes": ["Electrons, whose edge lies at Γ: 1.73 mₑ at 4° from [1−11], 6.77 at 27° from [11−1] and 110 at 19° from [1−1−1], with a harmonic mean of 4.09. Their density-of-states mass, with all bands and valleys, is 6.36 mₑ. At the edge's own wavevector, the next band lies 0.46 eV higher. Among the states within 0.1 eV of the edge, that vertical distance falls to about 0.19 eV.", "The valence band comes within 0.02 eV of its top at Γ too.", "Holes, whose edge lies at a point near k = (−0.18, 0.19, 0.27): 0.89 mₑ at 6° from [1−11], 12.5 at 27° from a and 67 at 20° from [1−1−1], with a harmonic mean of 2.47. Their band comes within 0.02 eV of that edge at Γ, where the gap counts as direct. Their density-of-states mass, with all bands and valleys, is 7.32 mₑ. At the edge's own wavevector, the next band lies 0.14 eV lower. Among the states within 0.1 eV of the edge, that vertical distance falls to about 0.02 eV.", "The remaining notes are on the crystal's structure and ground state.", "Its volume ends 7% smaller than in the measured structure from which it began. The calculation leaves out thermal and zero-point expansion."]}, "run_times": {"this_property": ["r²SCAN+rVV10 single point with band energies, 6 runs (58 atoms, 18 k-points): from 7 s (bands at 1 k-point) to 54 s (bands at 320 k-points) on 16 vCPUs (AMD EPYC), summing to 3.0 min.", "BoltzTraP2, band interpolation and Boltzmann transport (58 atoms, 5 bands, 584 irreducible k-points): 5 s on 4 vCPUs (AMD EPYC).", "Together these used 48 vCPU-minutes."]}}